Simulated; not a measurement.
{"formula": "CuBe2", "space_group": "Fd-3m", "property": "Seebeck coefficient against doping and temperature", "of": {"carriers": "electrons"}, "method": {"name": "Boltzmann equation at a constant relaxation time, on r²SCAN's bands with spin–orbit coupling", "program": "The DFT code and BoltzTraP2 26.3.1", "known_error": "In our tests on six undoped semimetals at 300 K, it had the wrong sign in four, and missed the measured coefficients by 9 to 177 μV/K. In later tests with the DFT code on ScAs and WSi₂, whose bands overlap by over 1 eV, it had the right signs, and missed their small coefficients by up to 7 μV/K. Our only test on a doped crystal whose bands overlap by over 0.1 eV in r²SCAN was Cu₃SbSe₄, which is really a semiconductor, and there it missed measured coefficients by up to 340 μV/K."}, "notes": ["Each mass is that of one parabolic band with as many electrons and the same conductivity or Seebeck coefficient. Those are of the electrons alone, and count the undoped crystal's own among them.", "While one sign of carrier conducts, the coefficient depends on how the relaxation time changes with energy, and not on its length. The second set of values has scattering in proportion to the density of states, which in doped crystals missed measurements by more, nearly always falling short, and sometimes had the wrong sign. Among undoped semimetals it had the measured sign in CoSi, NbP, NbAs, TaAs and ScAs, but on r²SCAN's bands not in Fe₂VAl.", "Doping only moves the Fermi level in the static crystal's bands, which is crude at 10²¹ per cm³. Phonon drag and polarons are left out, and whether the crystal can be so doped or so heated isn't calculated."], "caution": "Some of these results are doubtful; see the notes after them.", "structure": {"origin_choice": 2, "cell": {"a": 5.962}, "sites": [["Cu", "8a", 0.125, 0.125, 0.125], ["Be", "16d", 0.5, 0.5, 0.5]], "relaxed_in": "r²SCAN", "starting_structure": "a calculated one from the Materials Project"}, "values": {"net_doping_per_cm3": [1e+18, 1e+19, 1e+20, 1e+21], "seebeck_coefficient_microvolt_per_K": {"300 K": [0, 0, 0, -1], "600 K": [-1, -1, -1, -2], "900 K": [-1, -1, -1, -2]}, "seebeck_coefficient_with_scattering_by_density_of_states_microvolt_per_K": {"300 K": [-1, -1, -1, -1], "600 K": [-3, -3, -2, -1], "900 K": [-4, -4, -4, -2]}, "conductivity_over_relaxation_time_1e18_per_ohm_m_s": {"300 K": [710, 710, 710, 710], "600 K": [710, 710, 710, 710], "900 K": [710, 710, 710, 720]}, "undoped_seebeck_coefficient_microvolt_per_K": {"300 K": 0, "600 K": -1, "900 K": -1}, "undoped_seebeck_coefficient_with_scattering_by_density_of_states_microvolt_per_K": {"300 K": -1, "600 K": -3, "900 K": -4}, "undoped_conductivity_over_relaxation_time_1e18_per_ohm_m_s": {"300 K": 710, "600 K": 710, "900 K": 710}, "undoped_carriers_of_each_sign_per_cm3": {"300 K": 5e+21, "600 K": 5e+21, "900 K": 5.1e+21}, "fermi_level_above_the_conduction_band_bottom_eV": {"300 K": [1.37, 1.37, 1.38, 1.43], "600 K": [1.37, 1.37, 1.38, 1.43], "900 K": [1.37, 1.37, 1.38, 1.43]}, "conductivity_mass_in_electron_masses": {"300 K": [0.35, 0.35, 0.35, 0.36], "600 K": [0.35, 0.35, 0.35, 0.36], "900 K": [0.35, 0.35, 0.35, 0.36]}, "seebeck_mass_in_electron_masses": {"300 K": [0.81, 0.81, 0.81, 0.79], "600 K": [0.81, 0.81, 0.81, 0.8], "900 K": [0.82, 0.82, 0.81, 0.81]}, "highest_power_factor_over_relaxation_time_1e10_W_per_m_K2_s": {"300 K": 0.045, "600 K": 0.18, "900 K": 0.29}, "doping_at_that_power_factor_per_cm3": {"300 K": 1e+21, "600 K": 1e+21, "900 K": 1e+21}, "seebeck_coefficient_at_that_power_factor_microvolt_per_K": {"300 K": -1, "600 K": -2, "900 K": -2}, "overlap_of_these_bands_eV": 2.35}, "ground_state": {"method": "r²SCAN", "program": "dft", "energy_above_hull_meV_per_atom": 0, "magnetic_order": "none"}, "notes_on_the_results": {"notes": ["The undoped crystal's own electrons and holes change the coefficient by 10 μV/K or more up to 10²¹ per cm³ at 300 K, up to 10²¹ at 600 K and up to 10²¹ at 900 K, and the second set's often at heavier doping and lower temperature too. Those values hang on the overlap, and on giving electrons and holes the same relaxation time. r²SCAN can close a real gap.", "The bands have an overlap of 2.35 eV, against an overlap of 2.15 eV without spin–orbit coupling. A narrow gap or an overlap can change much with the method, and these results with it.", "Within 0.3 eV of their bottom, the conduction bands have minima at X (3 valleys). Valleys with a barrier of under 15 meV between them count as one.", "BoltzTraP2 interpolated the bands from 699 k-points that symmetry leaves distinct, and misses further points in and around the overlap by about 4 meV.", "If the real crystal has a gap, even HSE06 may leave it too narrow or closed, since the structure was relaxed without one, which can move the bonds that set it.", "The undoped values hang on the overlap, and the coefficient above all on the assumption that electrons and holes have the same relaxation time.", "The highest power factor is sought among the dopings of 10¹⁷ to 10²¹ per cm³ that give the coefficient the carriers' own sign, and leave the Fermi level within 0.5 eV of the overlap. At 300, 600 and 900 K it is still rising at one of those limits. At 300, 600 and 900 K its coefficient is under 100 μV/K in size, so the carriers' own conduction of heat would leave a poor thermoelectric."]}, "run_times": {"this_property": ["r²SCAN+SOC single point with band energies (6 atoms, 1,024 k-points, bands at 35 k-points): 14 s on 4 vCPUs (Intel Xeon).", "r²SCAN+SOC single point with band energies, 3 runs (6 atoms, 1,024 k-points): from 10 s (bands at 200 k-points) to 13 s (bands at 247 k-points) on 16 vCPUs (Intel Xeon), summing to 35 s.", "BoltzTraP2, band interpolation and Boltzmann transport (6 atoms, 6 bands, 699 irreducible k-points): 40 s on 4 vCPUs (AMD EPYC).", "BoltzTraP2, band interpolation and search for valleys (6 atoms, 6 bands, 699 irreducible k-points): 35 s on 4 vCPUs (AMD EPYC).", "Together these used 15 vCPU-minutes."]}}